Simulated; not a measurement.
{"material": "amorphous TiO₂", "defect": "Ca in place of Ti", "method": "These results are calculated by density functional theory, in the hybrid HSE06 unless a key names another functional. The film is modelled by 6 periodic cells, with no surface, which were chosen from 8 for a low energy and a wide gap. First the learned potential PET-MAD-S 1.6 quenched them from the melt at about 50 K/ps, with springs to keep hot anions from pairing. r²SCAN then aged each by keeping whichever of over 100 local disturbances lowered it, and r²SCAN+rVV10 relaxed it to zero stress. Plain r²SCAN then relaxed its atoms once more. Each site is a random Ti atom of a cell. The film only relaxes about the defect, and isn't melted or annealed with it, so an impurity that was there during growth may be bonded otherwise. Our plane-wave PAW DFT code relaxed each charge at fixed volume and spin, first in r²SCAN (500 eV) from distorted starts and from the neighbouring charges' structures, and then in HSE06 (450 eV) from the best of those, at Γ. Spin–orbit coupling and zero-point motion are left out. Charged cells have Kumagai and Oba's correction, and vertical levels that of Gake et al., both in our own code, with the film's dielectric constants from perturbation theory in r²SCAN, at Γ in one to three of its cells.", "known_error": "In our tests, mostly on vacancies, H and main-group guests in oxides and nitrides, a site's thermodynamic level in HSE06 moved by 0.05 eV in VASP at the same structures (root mean square), by 0.2 in a cell four times as large, and by 0.2 with 60% more starts, which moved a mean of six sites by 0.1. Most hardly moved, and a few by 1 eV or more. Those starts moved HSE06's vertical levels by 0.4 eV, and formation energies in both HSE06 and r²SCAN by 0.2, apart from two sites in Si₃N₄. Where we compared them, HSE06's gaps of such cells lay from about 1.5 eV under measured ones (SiO₂ and AlN) to about 1 over (Nb₂O₅), so whether a level near an edge is in a real film's gap isn't settled.", "check_against_measurements": "In HSE06, eleven vertical levels in amorphous oxides were 0.9 eV from measured absorption, photoemission and detrapping energies (root mean square), which misses our bar of 0.6, though an absorption also has the attraction that these leave out. The error in a change was 1.2 eV, against 2.1 for predicting none. HSE06's thermodynamic levels in two silicate glasses failed against redox potentials in melts: under 80% of pairs were in order, and changes were worse than predicting none. A melt compensates each charge and these cells don't, and the errors follow the defect's charge, by about 1 eV for each unit.", "definitions": "A level is the Fermi level at which two relaxed charges are equal in energy, whatever barrier lies between them. A vertical level keeps the atoms of its first charge, and has no attraction between electron and hole. Each method's edges are its own highest filled and lowest empty levels of the same cell with nothing added. They can be tail states, and they and the film's own traps can lie on the miscoordinated atoms that a fast quench leaves. U is the level at which a charge gains an electron less that at which it loses one. It is given only at sites where every carrier is on or beside the defect, and the spin on the Ca changes in both steps with no bond between anions made or broken, so its mean needn't be the difference of the mean levels. A carrier counts as spread if under about half of it lies in a sphere of 15 atoms' volume. So small a cell can't hold a shallow, hydrogen-like state. A state with no unpaired electron is spin-restricted. Each method has its own state of each charge, which is the lowest that it found, except that one with a spread carrier has to be 0.7 eV lower to count, and one with a carrier trapped elsewhere 0.5 eV. Charges that weren't tried can be lower, as the film itself can trap further carriers. A bond is any contact within 0.45 Å of the covalent radii's sum that no third atom bridges at over 80°. Formation energies have the Fermi level at the method's own valence edge, and exchange atoms with fcc Ca and ω-Ti. They leave out what the glass itself gained, where undoing the defect shows a gain. If the Ca held all the change, its formal valence would be the charge plus 4. An atom's spin or share is that in its Voronoi cell.", "charges_tried": ["0", "−1", "−2"], "site": "6 of 6", "place_angstrom": [2.06, 0.79, 8.9], "bonds_of_the_Ti_that_was_there_in_r2scan": "O at 1.80, O at 1.83, O at 1.87, O at 1.94, O at 2.08 Å", "the_host_cells_atoms_by_number_of_bonds_in_r2scan": {"O": {"2": 15, "3": 45, "4": 12}, "Ti": {"5": 8, "6": 23, "7": 5}}, "structure_before_relaxing_made_from_the_r2scan_host": {"lattice_angstrom": [[10.582, -0.169, -0.152], [-0.168, 10.951, 0.12], [-0.153, 0.122, 10.548]], "positions_angstrom": {"O1": [-0.01, 3.15, 8.22], "O2": [9.37, 5.27, 8.88], "O3": [4.66, -0.02, 1.69], "O4": [3.52, 3.83, 6.7], "O5": [1.16, 2.45, 2.52], "O6": [7.96, 3.39, 7.78], "O7": [9.93, 7.89, 6.51], "O8": [0.43, 7.26, 8.75], "O9": [1.83, 9.92, 9.15], "O10": [1.32, 9.81, 6.56], "O11": [4.61, 10.17, 10.16], "O12": [5.74, 5.97, 4.16], "O13": [5.62, 3.78, 8.56], "O14": [8.03, 3.57, 0.27], "O15": [0.67, 0.61, 4.63], "O16": [9.16, 1.46, 3.09], "O17": [7.42, 1.65, 5.21], "O18": [1.47, 5.74, 0.22], "O19": [4.72, 2.76, 0.78], "O20": [10.18, -0.33, 0.87], "O21": [1.76, 2.77, 5.14], "O22": [5.36, 8.09, 8.54], "O23": [0.26, 4.29, 3.61], "O24": [9.64, 9.71, 8.53], "O25": [5.68, 10.99, 4.35], "O26": [4.63, 3.5, 3.89], "O27": [6.1, 4.71, 1.46], "O28": [6.47, 1.17, 0.17], "O29": [2.71, 4.11, 1.88], "O30": [10.23, 8.82, 3.35], "O31": [8.55, 1.42, 9.38], "O32": [7.33, 10.29, 2.22], "O33": [3.77, 10.02, 7.43], "O34": [6.11, 7.77, 0.71], "O35": [7.59, 6.44, 2.45], "O36": [2.42, 8.8, 2.45], "O37": [0.41, 1.0, 9.59], "O38": [1.6, 11.02, 2.26], "O39": [7.51, 7.66, 5.13], "O40": [1.88, 4.78, 8.23], "O41": [8.64, 7.13, 0.03], "O42": [3.81, 5.35, 9.89], "O43": [2.73, 7.62, 7.74], "O44": [9.64, 6.5, 4.27], "O45": [8.19, 5.31, 6.35], "O46": [0.36, 5.3, 6.32], "O47": [4.0, 1.53, 8.75], "O48": [7.36, 9.68, 10.12], "O49": [9.75, 5.23, 1.09], "O50": [1.84, 1.57, 7.21], "O51": [6.51, 9.68, 6.74], "O52": [2.88, 5.04, 4.55], "O53": [3.11, 10.13, 4.9], "O54": [6.7, 5.86, 9.69], "O55": [5.56, 5.92, 6.8], "O56": [6.58, 1.99, 2.82], "O57": [8.51, 10.13, 4.84], "O58": [3.34, 1.38, 3.77], "O59": [4.65, 8.32, 5.73], "O60": [1.79, 7.45, 5.09], "O61": [7.66, 7.31, 7.89], "O62": [5.93, 3.48, 5.94], "O63": [0.57, 8.12, 0.8], "O64": [5.29, 8.68, 2.81], "O65": [2.96, 7.82, 10.3], "O66": [0.15, 3.09, 0.41], "O67": [2.66, 1.29, 0.13], "O68": [7.97, 4.11, 4.16], "O69": [9.87, 2.75, 5.64], "O70": [4.68, 1.25, 6.09], "O71": [1.31, 6.26, 2.64], "O72": [4.0, 6.35, 1.9], "Ti73": [6.78, 5.05, 8.0], "Ti74": [7.83, 5.43, 0.76], "Ti75": [2.17, 0.76, 5.47], "Ti76": [6.95, 7.91, 9.56], "Ti77": [10.16, 6.58, 10.28], "Ti78": [2.37, 7.3, 1.41], "Ti79": [5.65, 1.98, 4.56], "Ti80": [6.58, 2.72, 1.18], "Ti81": [0.74, 4.36, 1.75], "Ti82": [4.63, 4.91, 5.28], "Ti83": [11.09, 9.3, 1.92], "Ti84": [7.84, 5.87, 4.22], "Ti85": [0.95, 1.36, 0.87], "Ti86": [4.27, 4.63, 0.94], "Ti87": [-0.04, 2.32, 4.13], "Ti88": [3.79, 9.01, 8.99], "Ti89": [0.86, 6.01, 4.39], "Ti90": [5.02, 10.27, 5.98], "Ti91": [7.78, 0.33, 3.63], "Ti92": [4.69, 2.73, 7.41], "Ti93": [8.13, 3.26, 5.85], "Ti94": [9.2, 3.14, 9.23], "Ti95": [3.24, 10.59, 3.04], "Ti96": [9.7, 6.07, 7.18], "Ti97": [6.29, 7.83, 6.63], "Ti98": [2.78, 3.29, 3.62], "Ti99": [9.21, 8.47, 4.88], "Ti100": [4.68, 1.02, -0.04], "Ti101": [2.35, 6.23, 9.11], "Ti102": [1.21, 3.59, 6.98], "Ti103": [0.48, 9.05, 8.02], "Ti104": [9.09, -0.21, 9.76], "Ti105": [2.75, 8.54, 6.1], "Ti106": [5.65, 6.99, 2.47], "Ti107": [5.99, 9.63, 1.24], "Ca108": [2.06, 0.79, 8.9]}}, "gap_in_hse06_ev": 4.19, "gap_in_r2scan_ev": 2.93, "levels": [{"charges": "0/−1", "above_valence_edge_in_hse06_ev": 2.29, "below_conduction_edge_in_hse06_ev": 1.89, "above_valence_edge_in_r2scan_ev": 1.19, "notes_on_hse06": ["Here a carrier lies mainly on the film's atoms beyond the defect's first neighbours at charge −1, in a trap that the film has anyway or that the defect made."]}, {"charges": "−1/−2", "above_valence_edge_in_hse06_ev": 1.24, "below_conduction_edge_in_hse06_ev": 2.94, "above_valence_edge_in_r2scan_ev": 0.49, "notes_on_hse06": ["Here a carrier lies mainly on the film's atoms beyond the defect's first neighbours at charge −1, in a trap that the film has anyway or that the defect made."]}, {"charges": "0/−2", "above_valence_edge_in_hse06_ev": 1.77, "below_conduction_edge_in_hse06_ev": 2.42, "above_valence_edge_in_r2scan_ev": 0.84}], "states_in_hse06": [{"charge": "0", "unpaired_electrons": 0, "carriers": "on or beside the defect", "lowest_of_the_charges_tried_at_fermi_levels": "below 1.77 eV", "formation_energy_in_r2scan_ev": 3.22, "bonds_of_the_added_Ca": "O at 2.33, O at 2.33, O at 2.39, O at 2.40, O at 2.42, O at 2.46, O at 2.52 Å", "new_bonds_between_anions": ["O15–O50 at 1.43 Å"], "unpaired_electrons_tried_in_either_method": [0, 2], "starts": {"HSE06": 2, "r²SCAN": 30}, "largest_force_ev_per_angstrom": 0.04, "relaxed_positions_of_atoms_that_moved_over_0.15_angstrom": {"O1": [0.13, 2.98, 8.26], "O3": [4.34, 0.15, 1.78], "O4": [2.8, 2.97, 7.06], "O5": [1.16, 2.75, 2.81], "O6": [7.86, 3.25, 7.89], "O7": [9.78, 8.12, 6.64], "O10": [1.34, 9.63, 6.55], "O12": [5.87, 6.27, 3.99], "O13": [5.35, 3.77, 8.5], "O15": [0.3, 1.05, 5.07], "O17": [7.34, 1.7, 5.05], "O19": [4.73, 2.71, 0.63], "O20": [10.64, -0.31, 0.7], "O21": [1.31, 3.99, 4.91], "O23": [-0.61, 4.44, 3.25], "O24": [9.8, 8.74, 9.58], "O25": [5.47, 10.96, 4.26], "O26": [4.84, 3.57, 3.68], "O27": [6.18, 4.59, 1.35], "O28": [6.32, 0.97, 0.14], "O30": [10.44, 9.0, 3.54], "O31": [8.93, 1.35, 9.63], "O32": [7.35, 10.38, 2.08], "O34": [6.15, 8.02, 0.63], "O37": [-0.27, -0.1, 8.25], "O38": [1.46, 11.22, 2.92], "O40": [1.86, 4.98, 8.06], "O41": [8.49, 7.04, 0.04], "O43": [2.88, 7.58, 7.8], "O44": [9.64, 6.67, 4.27], "O45": [8.09, 5.22, 6.53], "O46": [0.11, 5.52, 6.44], "O48": [7.43, 9.77, 9.84], "O49": [9.75, 5.29, 0.93], "O50": [1.22, 1.5, 6.06], "O52": [3.42, 5.13, 4.84], "O57": [8.39, 10.13, 4.69], "O58": [3.27, 1.86, 4.26], "O60": [1.78, 7.3, 5.17], "O62": [5.73, 3.4, 6.01], "O63": [0.6, 7.99, 1.22], "O67": [2.38, 1.26, 0.24], "O68": [7.5, 4.29, 4.36], "O69": [9.66, 3.02, 5.66], "O70": [4.93, 1.19, 6.22], "O71": [1.45, 5.94, 2.85], "Ti73": [6.61, 4.91, 8.02], "Ti74": [7.87, 5.33, 0.65], "Ti75": [2.08, 0.56, 4.64], "Ti76": [6.9, 7.81, 9.45], "Ti77": [10.15, 6.89, 10.26], "Ti80": [6.56, 2.6, 1.06], "Ti81": [0.62, 4.52, 1.73], "Ti82": [5.14, 4.99, 5.04], "Ti83": [11.33, 9.37, 2.14], "Ti84": [7.86, 6.0, 4.09], "Ti85": [1.0, 1.48, 1.3], "Ti87": [-0.33, 2.86, 4.05], "Ti88": [3.6, 9.08, 9.03], "Ti89": [0.73, 5.98, 4.61], "Ti91": [7.83, 0.43, 3.51], "Ti92": [4.46, 2.56, 7.46], "Ti93": [7.93, 3.29, 5.98], "Ti95": [4.07, 9.93, 3.15], "Ti96": [9.42, 6.22, 7.36], "Ti98": [2.89, 3.66, 3.72], "Ti100": [4.34, 0.97, 0.03], "Ti102": [1.03, 3.84, 6.9], "Ti103": [0.42, 9.18, 8.17], "Ti104": [9.39, -0.48, 9.64], "Ti106": [5.75, 7.1, 2.25], "Ti107": [6.39, 10.0, 0.64], "Ca108": [1.7, 1.14, 8.39]}}, {"charge": "−1", "unpaired_electrons": 1, "carriers": "some trapped elsewhere in the film", "formation_energy_in_r2scan_ev": 4.41, "correction_included_in_hse06_ev": 0.07, "bonds_of_the_added_Ca": "O at 2.18, O at 2.26, O at 2.31, O at 2.40, O at 2.44, O at 2.47 Å", "atoms_with_most_spin": [{"atom": "O6", "spin": 0.51, "from_the_added_atom_angstrom": 4.9, "bonds": "Ti at 2.02, Ti at 2.07, Ti at 2.20 Å"}, {"atom": "O13", "spin": 0.48, "from_the_added_atom_angstrom": 5.1, "bonds": "Ti at 1.88, Ti at 1.91 Å"}], "other_minima": [{"uncorrected_energy_over_this_in_hse06_ev": 0.38, "unpaired_electrons": 1}, {"uncorrected_energy_over_this_in_hse06_ev": 1.28, "unpaired_electrons": 1}], "unpaired_electrons_tried_in_either_method": [1], "starts": {"HSE06": 4, "r²SCAN": 19}, "largest_force_ev_per_angstrom": 0.041, "relaxed_positions_of_atoms_that_moved_over_0.15_angstrom": {"O1": [-0.03, 2.98, 8.31], "O2": [9.13, 5.44, 8.77], "O4": [3.76, 3.95, 6.65], "O5": [1.28, 2.58, 2.73], "O7": [9.86, 8.12, 6.59], "O8": [0.5, 7.15, 8.66], "O9": [1.81, 9.76, 9.15], "O11": [4.48, 10.28, 10.0], "O12": [5.87, 6.1, 4.17], "O13": [5.95, 3.72, 8.52], "O15": [0.65, 0.99, 4.63], "O20": [10.65, -0.36, 0.67], "O21": [1.36, 3.89, 4.88], "O23": [-0.46, 4.22, 3.09], "O24": [9.72, 8.69, 9.47], "O25": [5.45, 10.98, 4.28], "O26": [4.77, 3.66, 3.82], "O27": [6.17, 4.57, 1.43], "O28": [6.38, 1.04, 0.13], "O30": [10.37, 8.94, 3.42], "O31": [8.82, 1.3, 9.68], "O34": [6.07, 8.09, 0.8], "O36": [2.56, 8.62, 2.44], "O37": [-0.34, -0.08, 8.3], "O38": [1.83, 10.96, 2.59], "O41": [8.49, 7.09, 0.17], "O46": [0.24, 5.47, 6.41], "O47": [3.94, 1.77, 8.76], "O48": [7.36, 9.75, 9.97], "O49": [9.76, 5.24, 0.81], "O50": [1.88, 1.98, 6.71], "O52": [3.21, 5.33, 4.57], "O55": [5.72, 5.93, 6.86], "O58": [3.36, 1.8, 4.33], "O63": [0.63, 7.96, 1.05], "O64": [5.07, 8.59, 3.17], "O66": [0.24, 2.91, 0.47], "O67": [2.55, 1.25, 0.24], "O70": [4.99, 1.24, 6.29], "O71": [1.34, 5.99, 2.76], "O72": [4.14, 6.33, 1.85], "Ti73": [7.06, 5.21, 8.05], "Ti76": [6.82, 7.85, 9.62], "Ti77": [10.11, 6.84, 10.19], "Ti78": [2.37, 7.1, 1.35], "Ti79": [5.47, 2.03, 4.51], "Ti82": [4.8, 5.0, 5.32], "Ti83": [11.37, 9.27, 2.06], "Ti85": [1.22, 1.28, 1.39], "Ti87": [-0.22, 2.63, 4.05], "Ti88": [3.62, 9.04, 9.0], "Ti89": [0.96, 5.96, 4.56], "Ti93": [7.98, 3.27, 5.8], "Ti94": [9.27, 2.94, 9.52], "Ti95": [3.86, 9.95, 3.12], "Ti96": [9.62, 6.28, 7.2], "Ti98": [2.87, 3.53, 3.73], "Ti100": [4.45, 1.04, -0.14], "Ti102": [0.94, 3.65, 6.91], "Ti103": [0.38, 9.23, 8.18], "Ti104": [9.3, -0.53, 9.7], "Ti107": [6.22, 10.03, 0.84], "Ca108": [1.58, 1.15, 8.7]}}, {"charge": "−2", "unpaired_electrons": 0, "lowest_of_the_charges_tried_at_fermi_levels": "above 1.77 eV", "formation_energy_in_r2scan_ev": 4.9, "correction_included_in_hse06_ev": 0.13, "bonds_of_the_added_Ca": "O at 2.18, O at 2.26, O at 2.31, O at 2.38, O at 2.39, O at 2.42 Å", "unpaired_electrons_tried_in_either_method": [0, 2], "starts": {"HSE06": 2, "r²SCAN": 15}, "largest_force_ev_per_angstrom": 0.024, "relaxed_positions_of_atoms_that_moved_over_0.15_angstrom": {"O1": [0.08, 2.97, 8.33], "O2": [9.16, 5.39, 8.82], "O4": [3.7, 3.93, 6.55], "O5": [1.29, 2.59, 2.75], "O7": [9.84, 8.1, 6.6], "O9": [1.8, 9.76, 9.14], "O11": [4.47, 10.28, 10.0], "O12": [5.88, 6.1, 4.15], "O15": [0.65, 0.99, 4.64], "O20": [10.63, -0.35, 0.66], "O21": [1.38, 3.91, 4.89], "O23": [-0.41, 4.25, 3.14], "O24": [9.72, 8.69, 9.48], "O25": [5.45, 10.98, 4.28], "O26": [4.8, 3.63, 3.82], "O27": [6.19, 4.56, 1.43], "O28": [6.37, 1.04, 0.1], "O30": [10.38, 8.94, 3.43], "O31": [8.85, 1.3, 9.63], "O34": [6.07, 8.1, 0.8], "O36": [2.56, 8.64, 2.44], "O37": [-0.34, -0.1, 8.27], "O38": [1.8, 10.98, 2.59], "O41": [8.48, 7.09, 0.16], "O42": [3.7, 5.26, 9.93], "O46": [0.18, 5.44, 6.44], "O47": [3.91, 1.74, 8.75], "O48": [7.36, 9.75, 9.96], "O49": [9.75, 5.26, 0.87], "O50": [1.91, 1.96, 6.71], "O52": [3.26, 5.33, 4.5], "O58": [3.35, 1.79, 4.34], "O63": [0.64, 7.98, 1.06], "O64": [5.09, 8.6, 3.17], "O66": [0.24, 2.94, 0.49], "O67": [2.53, 1.25, 0.24], "O70": [5.01, 1.23, 6.3], "O71": [1.36, 6.03, 2.77], "O72": [4.15, 6.34, 1.85], "Ti77": [10.11, 6.84, 10.21], "Ti78": [2.36, 7.1, 1.39], "Ti82": [4.8, 4.99, 5.3], "Ti83": [11.36, 9.3, 2.06], "Ti85": [1.19, 1.31, 1.37], "Ti87": [-0.21, 2.65, 4.06], "Ti88": [3.6, 9.04, 9.0], "Ti89": [0.88, 5.94, 4.53], "Ti94": [9.2, 2.98, 9.33], "Ti95": [3.88, 9.96, 3.13], "Ti96": [9.55, 6.24, 7.24], "Ti98": [2.89, 3.53, 3.74], "Ti100": [4.44, 1.04, -0.14], "Ti102": [1.0, 3.68, 6.91], "Ti103": [0.37, 9.21, 8.18], "Ti104": [9.29, -0.52, 9.69], "Ti107": [6.22, 10.02, 0.82], "Ca108": [1.57, 1.13, 8.69]}}]}